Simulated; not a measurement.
{"formula": "CuCl", "space_group": "F-43m", "property": "surface energy and band edges", "of": {"face": "(1 1 0)", "termination": "CuCl, with CuCl at 1.89 Å beneath it as cut"}, "method": {"name": "r²SCAN on a slab", "program": "dft"}, "notes": ["The cut breaks 9.9 Cu–Cl (2.32 Å) bonds per nm², for the two new faces together.", "The slab is bare and stoichiometric. A learned potential (PET-OMat) chose its cut and starting positions, from which r²SCAN relaxed it, with its middle held.", "The remaining notes are on the crystal's structure and ground state.", "Another structure of this formula, one from Alexandria in space group I4/m, lies 24 meV per atom below the crystal.", "A real form can lie above another if it is made at high pressure or temperature. DFT can also misrank two forms, as r²SCAN puts rutile above anatase, and hcp Co above bcc.", "r²SCAN binds monovalent Cu in halides too weakly against divalent Cu and the metal, by 0.3 to 0.5 eV for each Cu atom in our tests against measurement. So it makes the real CuCl, CuBr and CuI unstable, and halides with less Cu too stable.", "r²SCAN puts Cu's and Ag's filled d levels too high, so such a compound's gap is typically 1 to 2 eV too narrow, and can close."], "caution": "Some of these results are doubtful; see the notes after them.", "structure": {"cell": {"a": 5.357}, "sites": [["Cu", "4a", 0, 0, 0], ["Cl", "4c", 0.25, 0.25, 0.25]], "relaxed_in": "r²SCAN", "starting_structure": "a measured one from the Crystallography Open Database", "slab": {"atoms": 22, "thickness_A": 20.8, "surface_cell": {"a": 3.79, "b": 5.36, "gamma": 90.0}}}, "values": {"surface_energy_J_per_m2": null, "ionisation_energy_eV": null, "electron_affinity_eV": null}, "ground_state": {"method": "r²SCAN", "program": "dft", "energy_above_hull_meV_per_atom": 53, "magnetic_order": "none"}, "notes_on_the_results": {"notes": ["More than 3.5 Å below the face, neighbouring atoms move 0.7 Å against each other as the slab relaxes, so it may no longer be a piece of this crystal. The relaxed slab lies lower in energy than the crystal. So its figures are unreliable, and none is given as a value."], "on_the_method": {"known_error": "None applies, since it gives no value."}}, "run_times": {"this_property": ["The learned potential PET-OMat, first guess at the structure, which DFT may not use (2 atoms): 10 s on 4 vCPUs (AMD EPYC).", "The learned potential PET-OMat, screening and relaxations of candidate slabs, 4 runs (at most 128 atoms): from 27 s (1 face) to 2.5 min (7 faces) on 16 vCPUs, summing to 6.0 min.", "r²SCAN relaxation in a fixed cell, 9 runs (cell with vacuum): from 15 s (16 atoms, 30 k-points, 4 steps) to 2.1 min (52 atoms, 10 k-points, 6 steps) on 16 vCPUs, summing to 7.0 min.", "r²SCAN single point, 12 runs: from 17 s (2 atoms, 864 k-points) to 98 s (22 atoms, 48 k-points, cell with vacuum) on 4 vCPUs (Intel Xeon), summing to 8.6 min.", "r²SCAN single point, 14 runs: from 12 s (32 atoms, 36 k-points, cell with vacuum) to 6.8 min (72 atoms, 56 k-points, cell with vacuum) on 16 vCPUs, summing to 20 min.", "r²SCAN single point with band energies, 3 runs (cell with vacuum): from 22 s (32 atoms, 36 k-points, bands at 17 k-points) to 98 s (44 atoms, 24 k-points, bands at 21 k-points) on 16 vCPUs, summing to 3.0 min.", "r²SCAN single point with band energies, 2 runs (2 atoms, bands at 1 k-point): 7 s (7×7×7 k-mesh) and 7 s (8×8×8 k-mesh) on 4 vCPUs (Intel Xeon).", "HSE06 single point (2 atoms, 7×7×7 k-mesh): 6 s on 16 vCPUs (AMD EPYC).", "HSE06 single point, 2 runs (cell with vacuum): 24 s (24 atoms, 9 k-points) and 84 s (32 atoms, 10 k-points) on 16 vCPUs (AMD EPYC).", "Together these used 11 vCPU-hours.", "These runs were for 8 cuts of its faces together."]}}